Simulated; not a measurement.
{"formula": "Y2Ni3GaSi4", "space_group": "P-4m2", "property": "plasma frequency and Fermi velocity", "method": {"name": "r²SCAN", "program": "The DFT code and BoltzTraP2 26.3.1", "known_error": "In our tests on 28 metals, its plasma frequencies missed the measured ones by 13% in the median and were mostly too high, most of all in the magnets Fe and FeSn, at 1.7 and 2.6 times the measured."}, "notes": ["BoltzTraP2 interpolated the bands from 140 irreducible k-points. The sums over the Fermi surface are at 300 K, without spin–orbit coupling. The plasma frequency is Drude's, unscreened. All electrons are taken to have one mean free path λ, which isn't calculated. Correlations that make electrons heavier are left out."], "structure": {"cell": {"a": 3.936, "c": 9.81}, "sites": [["Y", "2g", 0, 0.5, 0.2598], ["Ni", "1a", 0, 0, 0], ["Ni", "2g", 0, 0.5, 0.6213], ["Ga", "1b", 0.5, 0.5, 0], ["Si", "1c", 0.5, 0.5, 0.5], ["Si", "1d", 0, 0, 0.5], ["Si", "2g", 0, 0.5, 0.8525]], "relaxed_in": "r²SCAN", "starting_structure": "a calculated one from the Alexandria database"}, "values": {"plasma_frequency_eV": 4.66, "rms_fermi_velocity_1e5_m_per_s": 6.41, "resistivity_times_mean_free_path_1e-16_ohm_m2": 15.3, "lowest_plasma_frequency_eV": 2.73, "highest_plasma_frequency_eV": 5.37, "resistivity_times_mean_free_path_along_best_axis_1e-16_ohm_m2": 11.7, "resistivity_times_mean_free_path_along_worst_axis_1e-16_ohm_m2": 38.5}, "ground_state": {"method": "r²SCAN", "program": "dft", "energy_above_hull_meV_per_atom": 8, "magnetic_order": "none"}, "notes_on_the_results": {"notes": ["The plasma frequency is 5.37 eV in the ab plane and 2.73 along c, with a root mean square of 4.66. On their own k-mesh, these sums have 0.31 states per eV and atom at the Fermi level.", "The resistivity times λ is 11.7 × 10⁻¹⁶ Ω m² in the ab plane and 38.5 along c, with a harmonic mean of 15.3."]}, "run_times": {"this_property": ["r²SCAN single point with band energies (10 atoms, 294 k-points, bands at 60 k-points): 17 s on 4 vCPUs (AMD EPYC).", "r²SCAN single point with band energies, 2 runs (10 atoms, 294 k-points): 11 s (bands at 140 k-points) and 18 s (bands at 320 k-points) on 16 vCPUs (AMD EPYC).", "BoltzTraP2, band interpolation and Boltzmann transport, 2 runs (10 atoms, 5 bands): 6 s (60 irreducible k-points) and 6 s (140 irreducible k-points) on 4 vCPUs (AMD EPYC).", "Together these used 9.7 vCPU-minutes."]}}